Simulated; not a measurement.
{"formula": "Cs2MnVBr6", "space_group": "Fm-3m", "property": "magnetic ground state among collinear orders", "method": {"name": "r²SCAN+U+rVV10 (U = 1.7 eV on Mn and 1 eV on V)", "program": "dft", "known_error": "On oxides and halides with a U in our tests, it told rightly whether a magnet has a net moment or is an antiferromagnet in 158 of 184, missed measured ordered moments by 0.3 μB on average, and gave an order to 10 of 11 that really have none. Its competing phases and elements may have used any of our builds. Put on one zero, their energies agreed within 0.13 meV per atom in nine of ten, but about one magnetic run in fifty ended in another state."}, "notes": ["The moments are spins alone, and a site's is that within a sphere whose radius is about 0.4 of its atom's shortest bond.", "In our tests on five chlorides and bromides, the gap in r²SCAN with a U was up to 1.5 eV too narrow."], "caution": "Some of these results are doubtful; see the notes after them.", "values": {"magnetic_order": "ferromagnetic", "kind_of_order_is_decided_in_this_method": true, "net_moment_μB_per_formula_unit": 8.0, "magnetisation_T": 0.31, "site_moments_μB": {"Mn": 4.55, "V": 2.65}, "list_of_orders": [{"order": "parallel spins", "energy_meV_per_magnetic_atom": 0}, {"order": "spins opposed in 1/6 of the Mn–V pairs at 5.34 Å", "energy_meV_per_magnetic_atom": 2.3}, {"order": "spins opposed in 1/3 of the Mn–V pairs at 5.34 Å", "energy_meV_per_magnetic_atom": 5.2}, {"order": "spins opposed in half of the Mn–V pairs at 5.34 Å", "energy_meV_per_magnetic_atom": 7.5}, {"order": "Mn opposed to V (spins opposed in all of the Mn–V pairs at 5.34 Å)", "energy_meV_per_magnetic_atom": 18.2}]}, "structure": {"cell": {"a": 10.689}, "sites": [["Cs", "8c", 0.25, 0.25, 0.25], ["Mn", "4a", 0, 0, 0], ["V", "4b", 0.5, 0.5, 0.5], ["Br", "24e", 0.2509, 0, 0]], "relaxed_in": "r²SCAN+U+rVV10 (U = 1.7 eV on Mn and 1 eV on V)", "starting_structure": "a calculated one from the Alexandria database"}, "ground_state": {"method": "r²SCAN+U+rVV10", "program": "dft", "energy_above_hull_meV_per_atom": 47}, "notes_on_the_results": {"notes": ["By their coarse meshes of k-points, the list's energies can be several meV off.", "The pairs that Br bridges at over 140° are Mn–Br–V at 5.34 Å (180°).", "This is the lowest state found from six collinear starts. The list's distances and energies, per Mn or V atom, are from rougher runs with fewer k-points, on the structure relaxed from parallel spins. With the full k-points, and relaxed only where that promised a gain, the best other state of short period (spins opposed in 1/3 of the pairs at 5.34 Å) lies 5.1 meV per Mn or V atom higher. An order that turns over less often, as with two layers up and two down, or unevenly, as with one spin in four, lies closer to parallel spins, at +2.4 meV per Mn or V atom with the full k-points, but isn't counted as the best other state. The list leaves out further states, from +11.4 up."]}}